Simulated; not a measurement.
{"formula": "ScAl7N8", "space_group": "Cm", "property": "a dopant's or impurity's charge states, levels and formation energy", "of": {"defect": "Cd on Al's site", "site": ["Al", "2a", 0.5068, 0, 0.0055]}, "series": ["Guests on Al's site in ScAl7N8 (Cm)", "Cd on Al's site in different crystals"], "results": {"r²SCAN": {"method": {"name": "r²SCAN supercell at one k-point, searched from several starting structures in PBEsol, corrected for its size, and set against HSE06's band edges, with the energies of the states that are stable or nearly so from a larger supercell of 128 atoms", "program": "VASP 6.6.1 for the supercells and the alignment of the band edges, and our DFT code for the host's permittivities, gap in HSE06 and competing phases, with our own scripts for the search, the relaxations and the size correction", "known_error": "As it's run here, 23 levels of single acceptors were 0.20 eV from measured ones on average, or 48% of their mean depth, and mostly too deep. It gave no value for 1 more, which may be the harder ones. The tests of the method as it's run here weren't blind: the calculation, and our rules for which values count, were refined after results on those cases had been seen, though nothing was fitted to them. With earlier builds and no larger supercell, a blind test missed our pass mark on 15 acceptors, whose depths were 0.20 eV from measured ones on average (75% of the mean depth), and mostly too large. Formation energies were checked only for 8 interstitial 3d metals in Si, and were 0.43 eV (16%) from measured ones on average, and mostly too low.", "formation_energies": "They are VASP's, all lowered by 0.12 eV, which is our DFT code's difference from it on single points at a charge of −1, each with its own elements. That is because VASP's PAW files here are lighter."}, "values": {"host_band_gap_in_HSE06_eV": 5.35, "stable_charges": [0, -1], "transition_levels": [{"charges": "0/-1", "above_valence_band_eV": 1.19, "below_conduction_band_eV": 4.15}], "formation_energy_with_fermi_level_at_valence_band_top_eV": {"0": 3.7, "-1": 4.89, "-2": 10.68, "-3": 16.32}, "formation_energy_with_fermi_level_in_mid_gap_eV": 2.22, "growth_for_these_energies": {"favours_the_defect": "most", "chemical_potentials_from_elements_at_0_K_eV": {"Cd": 0.0, "Al": -2.23}, "in_equilibrium_with": ["the phases into which the crystal would decompose, in its place", "elemental Cd", "N₂ gas at 1000 K and 1 bar", "solid AlN from the Materials Project"]}, "unpaired_electrons": {"0": 1, "-1": 0}, "capture_of_a_carrier": {"charge_before": 0, "captures": "electron", "zero_phonon_line_eV": 4.15, "relaxation_energy_eV": 0.47, "mean_phonon_energy_meV": 76, "huang_rhys_factor": 6.2, "classical_barrier_to_nonradiative_capture_eV": 7.23, "emission_peak_if_radiative_eV": 3.68, "emission_width_at_300_K_eV": 0.47}}, "bader_charges": {"method": "Bader's partition of r²SCAN's density in our DFT code, on VASP's structures and spins, in units of e. They are usually much smaller than formal charges.", "by_the_cell's_charge": {"0": {"guest": 0.97, "atom_that_it_replaces": 2.5, "nearest_neighbours": [{"element": "N", "count": 4, "mean_charge": -2.07, "in_the_perfect_crystal": -2.42}]}, "−1": {"guest": 0.93, "atom_that_it_replaces": 2.5, "nearest_neighbours": [{"element": "N", "count": 4, "mean_charge": -2.2, "in_the_perfect_crystal": -2.42}]}}}, "second_code": {"method": "Our DFT code repeated the stable states in r²SCAN as single points on VASP's structures and spins, with its own PAW files and its own energies of the elements. It then searched each for a lower electronic state, with the spin free and the atoms held. The structures, the band edges, any change in a larger supercell and any hydrogen-like estimate are taken from the first calculation, so those aren't checked.", "levels_above_valence_band": {"(0/−1)": {"VASP_eV": 1.19, "dft_eV": 1.18, "difference_as_percent_of_the_gap": -0.3}}, "formation_energy_from_the_elements_in_mid_gap": {"VASP_eV": 4.56, "dft_eV": 4.45, "difference_as_percent": -2.6}, "search_by_charge": {"0": "It found no state more than 0.05 eV lower.", "−1": "It found no state more than 0.05 eV lower."}}, "g0w0": {"method": "Our DFT code ran G₀W₀ from r²SCAN, without spin–orbit coupling, on the host's own cell, with a k-mesh of 3×3×3, and on the defect's closed shells, with the supercell's 64 sites and one k-point. A closed shell's quasiparticle gives the level with the atoms held, and our own code corrects that for the cell's size, taking its charge as a point. VASP's energy of the relaxation that follows is added where an electron leaves, and subtracted where one arrives. A level that takes several electrons at once is the mean of its steps. These levels weren't converged in the cell's size or checked against measurements, and a d or f level can depend strongly on the functional from which G₀W₀ starts.", "host's_gap_eV": 5.98, "levels": {"(0/−1)": {"r²SCAN's_level_as_percent_of_HSE06's_gap": 22, "G₀W₀'s_level_above_its_valence_band_eV": 1.14, "as_percent_of_its_gap": 19, "steps": [{"from_charge": -1, "to_charge": 0, "G₀W₀'s_level_with_the_atoms_held_eV": 0.79, "r²SCAN's_relaxation_energy_eV": 0.34, "change_in_a_larger_supercell_eV": 0.02}]}}}}, "HSE06": {"method": {"name": "HSE06 supercell at one k-point, with the atoms relaxed from where r²SCAN left them after a search in PBEsol, and from its own state with a further hole, and corrected for its size, with r²SCAN's changes of energy in a larger supercell of 128 atoms", "program": "Our DFT code, after the semilocal runs in VASP 6.6.1, with our own scripts for the search, the relaxations and the size correction", "known_error": "As it's run here, 22 levels of single acceptors were 0.12 eV from measured ones on average, or 29% of their mean depth. It gave no value for 2 more, which may be the harder ones. The tests of the method as it's run here weren't blind: the calculation, and our rules for which values count, were refined after results on those cases had been seen, though nothing was fitted to them."}, "values": {"host_band_gap_eV": 5.35, "stable_charges": [0, -1], "further_charges_may_be_stable": true, "transition_levels": [{"charges": "0/-1", "above_valence_band_eV": 0.92, "below_conduction_band_eV": 4.43}], "capture_of_a_carrier": {"charge_before": 0, "captures": "electron", "zero_phonon_line_eV": 4.43, "relaxation_energy_eV": 0.52, "mean_phonon_energy_meV": 75, "huang_rhys_factor": 6.8, "classical_barrier_to_nonradiative_capture_eV": 7.42, "emission_peak_if_radiative_eV": 3.91, "emission_width_at_300_K_eV": 0.49}}}, "DD-RSH-CAM": {"method": {"name": "DD-RSH-CAM supercell at one k-point, with the atoms relaxed from where r²SCAN left them after a search in PBEsol, and from its own state with a further hole, and corrected for its size, with r²SCAN's changes of energy in a larger supercell of 128 atoms", "program": "Our DFT code, after the semilocal runs in VASP 6.6.1, with our own scripts for the search, the relaxations and the size correction", "known_error": "As it's run here, 20 levels of single acceptors were 0.53 eV from measured ones on average, or 122% of their mean depth, and mostly too deep. We count that as a miss. It gave no value for 4 more, which may be the harder ones. The tests of the method as it's run here weren't blind: the calculation, and our rules for which values count, were refined after results on those cases had been seen, though nothing was fitted to them."}, "values": {"host_band_gap_eV": 6.0, "stable_charges": [0, -1], "further_charges_may_be_stable": true, "transition_levels": [{"charges": "0/-1", "above_valence_band_eV": 1.41, "below_conduction_band_eV": 4.59}], "capture_of_a_carrier": {"charge_before": 0, "captures": "electron", "zero_phonon_line_eV": 4.59, "relaxation_energy_eV": 0.57, "mean_phonon_energy_meV": 75, "huang_rhys_factor": 7.7, "classical_barrier_to_nonradiative_capture_eV": 7.01, "emission_peak_if_radiative_eV": 4.02, "emission_width_at_300_K_eV": 0.52}}}}, "formation_energy_from_the_elements_in_mid_gap": {"about": "The guest comes from its element at 0 K, and any atom that it replaces returns to its own, so no compound limits their chemical potentials. The Fermi level is in the middle of HSE06's gap, and each method has its own lowest charge there. The elements have r²SCAN's structures and magnetic orders in each method, but for weak moments and moves worth under 0.05 eV, and any change that r²SCAN found in a larger supercell is added in each, unless the notes on HSE06 say otherwise. Unless it's noted otherwise, the r²SCAN and rev-vdW-DF2 values are VASP's, shifted by our DFT code's difference from it on single points in r²SCAN. The HSE06 value comes from the same code and supercells as its levels, with no dispersion forces. The rev-vdW-DF2 value comes from single points in VASP on r²SCAN's structures and spins, at each charge within 0.5 eV of the lowest in r²SCAN. HSE06's and rev-vdW-DF2's formation energies haven't been checked against measurements.", "r²SCAN": {"program": "VASP, shifted towards our DFT code", "charge": -1, "energy_eV": 4.45}, "HSE06": {"program": "our DFT code", "charge": -1, "energy_eV": 4.46, "by_charge_with_fermi_level_at_valence_band_top_eV": {"0": 6.22, "−1": 7.14}}, "rev-vdW-DF2": {"program": "VASP, shifted towards our DFT code", "charge": -1}}, "explaining_quantities": {"about": "These are for the first supercell, and the charges that came out stable, except those whose energy is only an estimate. Each functional relaxes from the last one's structure, and stops once it's predicted to gain under 8 meV more (16 in r²SCAN, after its first step), so distances may be a few hundredths of an Å off its own minimum, or still the last one's. One k-point can split bonds that should be equal, by as much as 6% for a soft centre in a narrow gap, and so a splitting of that size doesn't show a real distortion. A guest's move off its site may be false too. Orbitals are Kohn–Sham ones at the supercell's one k-point, which misses the band edges, and count from that functional's own valence-band top with no correction for the cell's charge, so they aren't transition levels. The nearest atoms needn't all be bonded.", "host_band_edges_on_r²SCAN's_structure_with_the_mean_potentials_aligned": {"r²SCAN": {"valence_band_top_eV": 0.0, "conduction_band_bottom_eV": 4.67}, "HSE06": {"valence_band_top_eV": -0.62, "conduction_band_bottom_eV": 4.72}}, "host_static_permittivity_in_r²SCAN_principal_values": [8.4, 8.5, 10.1], "r²SCAN": {"moments_and_shares": "within VASP's atomic spheres", "nearest_atoms_of_the_replaced_atom_Å": {"N": [1.87, 1.87, 1.93, 1.95]}, "by_charge": {"0": {"nearest_atoms_Å": {"N": [2.17, 2.17, 2.18, 2.24]}, "guest_off_its_site_Å": 0.13, "largest_move_of_a_host_atom_Å": 0.37, "the_cell's_moment_μB": 1, "moment_on_the_guest_μB": 0.04, "highest_filled_orbital": {"eV": 0.16, "percent_on_the_guest": 6}, "lowest_empty_orbital": {"eV": 0.48, "percent_on_the_guest": 9}}, "-1": {"nearest_atoms_Å": {"N": [2.18, 2.18, 2.21, 2.27]}, "guest_off_its_site_Å": 0.08, "largest_move_of_a_host_atom_Å": 0.38, "the_cell's_moment_μB": 0, "highest_filled_orbital": {"eV": 0.3, "percent_on_the_guest": 9}, "lowest_empty_orbital": {"eV": 5.09, "percent_on_the_guest": 15}}}}, "HSE06": {"moments_and_shares": "Hirshfeld's and Voronoi's, in our DFT code", "nearest_atoms_of_the_replaced_atom_Å": {"N": [1.88, 1.88, 1.93, 1.96]}, "by_charge": {"+1": {"is_settled": false, "nearest_atoms_Å": {"N": [2.14, 2.16, 2.19, 2.23]}, "guest_off_its_site_Å": 0.15, "largest_move_of_a_host_atom_Å": 0.38, "the_cell's_moment_μB": 2, "moment_on_the_guest_μB": 0.06, "highest_filled_orbital": {"eV": 0.15, "percent_on_the_guest": 4}, "lowest_empty_orbital": {"eV": 1.01, "percent_on_the_guest": 1}}, "0": {"nearest_atoms_Å": {"N": [2.15, 2.15, 2.15, 2.22]}, "guest_off_its_site_Å": 0.14, "largest_move_of_a_host_atom_Å": 0.36, "the_cell's_moment_μB": 1, "moment_on_the_guest_μB": 0.07, "highest_filled_orbital": {"eV": 0.16, "percent_on_the_guest": 5}, "lowest_empty_orbital": {"eV": 1.2, "percent_on_the_guest": 8}}, "-1": {"nearest_atoms_Å": {"N": [2.15, 2.15, 2.19, 2.26]}, "guest_off_its_site_Å": 0.06, "largest_move_of_a_host_atom_Å": 0.35, "the_cell's_moment_μB": 0, "highest_filled_orbital": {"eV": 0.27, "percent_on_the_guest": 7}, "lowest_empty_orbital": {"eV": 5.96, "percent_on_the_guest": 12}}}}, "DD-RSH-CAM": {"moments_and_shares": "Hirshfeld's and Voronoi's, in our DFT code", "nearest_atoms_of_the_replaced_atom_Å": {"N": [1.87, 1.87, 1.94, 1.96]}, "by_charge": {"+1": {"is_settled": false, "nearest_atoms_Å": {"N": [2.15, 2.17, 2.23, 2.24]}, "guest_off_its_site_Å": 0.16, "largest_move_of_a_host_atom_Å": 0.39, "the_cell's_moment_μB": 2, "moment_on_the_guest_μB": 0.05, "highest_filled_orbital": {"eV": 0.15, "percent_on_the_guest": 5}, "lowest_empty_orbital": {"eV": 2.21, "percent_on_the_guest": 0}}, "0": {"nearest_atoms_Å": {"N": [2.16, 2.17, 2.17, 2.23]}, "guest_off_its_site_Å": 0.15, "largest_move_of_a_host_atom_Å": 0.37, "the_cell's_moment_μB": 1, "moment_on_the_guest_μB": 0.05, "highest_filled_orbital": {"eV": 0.29, "percent_on_the_guest": 6}, "lowest_empty_orbital": {"eV": 2.21, "percent_on_the_guest": 7}}, "-1": {"nearest_atoms_Å": {"N": [2.16, 2.16, 2.2, 2.27]}, "guest_off_its_site_Å": 0.06, "largest_move_of_a_host_atom_Å": 0.36, "the_cell's_moment_μB": 0, "highest_filled_orbital": {"eV": 0.25, "percent_on_the_guest": 7}, "lowest_empty_orbital": {"eV": 6.78, "percent_on_the_guest": 10}}}}}, "structure": {"host": {"relaxed_in": "r²SCAN", "relaxed_by": "our DFT code", "cell": {"a": 10.037, "b": 6.322, "c": 7.426, "beta": 132.42}, "sites": [["Sc", "2a", 0, 0, 0], ["Al", "2a", 0.0914, 0, 0.6677], ["Al", "2a", 0.5068, 0, 0.0055], ["Al", "2a", 0.5827, 0, 0.6645], ["Al", "4b", 0.2545, 0.253, 0.5017], ["Al", "4b", 0.3413, 0.2476, 0.1728], ["N", "2a", 0.2063, 0, 1.0004], ["N", "2a", 0.2828, 0, 0.6684], ["N", "2a", 0.7005, 0, 0.0034], ["N", "2a", 0.7621, 0, 0.6476], ["N", "4b", 0.0329, 0.2643, 0.1804], ["N", "4b", 0.4455, 0.2523, 0.5034]], "starting_structure": "an ordered model of a disordered alloy, made by putting other elements into a structure from the Materials Project or the Crystallography Open Database and relaxing it with the learned potential PET-OMat"}, "defect_in_r²SCAN": {"supercell_vectors_Å": [[-5.012, 6.322, 5.48], [5.012, 6.322, -5.48], [-5.026, 6.322, -5.484]], "the_16_nearest_atoms_from_the_guest_by_charge_Å": {"0": [["N", -0.84, -1.59, 1.23], ["N", -0.84, 1.59, 1.23], ["N", -0.75, 0.0, -2.04], ["N", 2.24, 0.0, 0.08], ["Al", 2.45, 0.0, -1.81], ["N", -3.12, 0.0, 0.05], ["Sc", -0.15, 3.12, 0.08], ["Sc", -0.15, -3.13, 0.07], ["Al", 2.51, -1.61, 1.04], ["Al", 2.51, 1.61, 1.04], ["Al", -0.11, 1.61, -2.72], ["Al", -0.11, -1.61, -2.72], ["Al", -2.61, 0.0, -1.8], ["Al", -2.7, 1.56, 1.04], ["Al", -2.7, -1.56, 1.04], ["Al", -0.08, -1.57, 2.9]], "-1": [["N", -0.79, 1.67, 1.16], ["N", -0.79, -1.68, 1.16], ["N", -0.71, 0.0, -2.09], ["N", 2.27, 0.0, 0.03], ["N", -3.08, 0.0, 0.01], ["Al", 2.48, 0.0, -1.85], ["Sc", -0.1, 3.14, 0.03], ["Sc", -0.1, -3.14, 0.03], ["Al", 2.53, 1.61, 0.99], ["Al", 2.53, -1.61, 0.99], ["Al", -2.57, 0.0, -1.84], ["Al", -0.08, 1.61, -2.76], ["Al", -0.08, -1.61, -2.76], ["Al", -2.61, 1.58, 0.98], ["Al", -2.61, -1.58, 0.99], ["Al", -0.07, 1.59, 2.81]]}}}, "notes": {"on all the methods": ["Charges from +1 to −3 were calculated, in a supercell of 64 atoms whose images lie 9.8 Å apart. There, at one mean-value k-point, away from Γ, VASP relaxed 136 defect structures with PBEsol, and then, with r²SCAN, the best at each charge that the defect held. A relaxation stops, often at its first step in the second functional, once it is predicted to gain under 4 meV more in the first or 8 meV in the second (16 after its first step), and that gain is counted. One that runs out of steps may have up to 50 meV left. The size correction (after Kumagai and Oba) uses a static permittivity of 8.4 to 10.1 by axis. Of the structures in PBEsol, 28 began from random distortions on the reported site, at charges of 0, −1 and −2. Where PBEsol left other forms near the best there, the lowest few were relaxed in r²SCAN too. Last, seven in PBEsol began from the best structure of a nearby charge. That stage found no clearly lower state that is counted. Afterwards the best structure on the reported site was relaxed again in r²SCAN with another net moment: 2 μB at +1. Such starting structures were picked by the spins that a hybrid or a second code had found in a first pass, by close d orbitals, or by the next charge's new spin. That gave no clearly lower state that is counted. With 2 μB at +1 it ended 0.75 eV lower in the first supercell, but that state couldn't be counted, so r²SCAN's energy at that charge isn't settled. Each of three sites of Al had its own search through the charges. The numbers here are for the site Al2, on which the defect costs least in r²SCAN, to within 0.05 eV, at a charge of 0. Of the five sites that Al has, only three were calculated.", "The levels on the other sites are only for information, and are from r²SCAN's energies in the first supercell, counted from HSE06's valence-band top. On Al1 it costs 0.15 eV more in mid-gap, and has (0/−1) at 1.31 eV, though not all of that is settled. On Al4 it costs 0.54 eV more in mid-gap, and has (0/−1) at 1.29 eV.", "Only the nearest neighbours are listed, so longer bonds may be left out.", "An element's sites are numbered in the order in which the structure lists them.", "Every value leaves out spin–orbit coupling, which in r²SCAN hardly changes the host's gap.", "The host was relaxed with its symmetry kept. On a coarser k-mesh that both codes took, VASP's gap with the supercell's PAW files differs from our DFT code's in HSE06 by −0.011 eV (−0.2%), and in DD-RSH-CAM by −0.051 eV (−0.8%). The conduction-band bottom is set by our DFT code's gap, so depths below it from VASP's cells would change by as much against VASP's own.", "DD-RSH-CAM's share of exact exchange comes from the electronic permittivity in r²SCAN, and wasn't made self-consistent. Fitted to the screening in the random-phase approximation on r²SCAN's bands, its inverse range is 1.42 Å⁻¹.", "The search can still miss a lower structure. In 91 settled defects of a random sample, twelve further random starting structures at each charge that they held lowered the least energy at some Fermi level by over 0.1 eV in 11, in r²SCAN's first supercell. The median of those falls was 0.4 eV (17% of the gap), and the largest 1.9 eV. Counting unstable charges too, 27 of 424 states fell by over 0.1 eV. This record's values include no such further random structures.", "To scale any error here, 0.1 eV is 1.9% of this crystal's gap in HSE06. The tests and other runs of ours that the methods' notes cite mostly used earlier builds of the programs."], "on r²SCAN": ["Aligned by the mean electrostatic potential, HSE06's valence-band top lies 0.62 eV below r²SCAN's, and its conduction-band bottom 0.05 eV above r²SCAN's, whose gap is 4.67 eV with the supercell's settings. Unless it is said below, a deep level stays put while those edges move, so its depth changes by that edge's shift.", "With r²SCAN, VASP also relaxed the states that are stable or nearly so in a larger supercell, of 128 atoms whose images lie 11.9 Å apart, and corrected them likewise. That changed their energies by +0.09 eV at 0, +0.05 eV at 0 with the hole trapped and +0.11 eV at −1. The results include those changes, while the structures and the relaxation that follows a capture are the first cell's. Any other charge takes the change of the nearest one that was repeated without a trapped carrier. Counting from the valence-band top, the first cell alone gave (0/−1) at 1.17 eV. A still larger cell might move the formation energy by up to as much again, either way.", "At a charge of −1, it has 4 N at 2.18 to 2.27 Å, where Al had 4 N at 1.87 to 1.95 Å. At a charge of 0, with one unpaired electron and 65% of the atoms' spin on two N, it has 4 N at 2.17 to 2.24 Å, where Al had 4 N at 1.87 to 1.95 Å.", "At a charge of +1 it or the atoms near it can rearrange, but the best such structure that was found misses being stable by 0.69 eV where it comes nearest: it has 4 N at 2.11 to 2.20 Å, where Al had 4 N at 1.87 to 1.95 Å, and lies 0.6 Å off the site.", "These energies put the crystal 84 meV per atom above its competing phases of other formulas, so it is taken as level with them, which narrows the chemical potentials' range or fixes them.", "At a charge of 0 the defect can capture an electron from the conduction-band bottom, which frees 4.15 eV. The atoms then move, by 1.1 amu^½ Å in mass-weighted distance, and give 0.47 eV to phonons, so the emission peaks at 3.68 eV. Of that relaxation, 0.22 eV is the correction for the cell's size, mostly for the ions' polarisation beyond it. The motion and its forces are only those within the cell. By the forces that set off that motion, the phonons' mean energy is 76 meV, and so the Huang–Rhys factor is 6.2. That makes the band 0.44 eV wide at half its height in the cold, and 0.47 eV at 300 K. The two states' parabolas cross 7.2 eV up, which is the classical barrier to capture without light. Any error in HSE06's gap passes into these energies. Stiff modes rule the phonons' mean energy, so the Huang–Rhys factor is a lower bound. In our tests of an earlier version of this method in GaN, emission peaks were 0.15 to 0.9 eV too low, or 4 to 26% of its gap.", "These numbers aren't settled, and are only for information.", "N₂ is taken as no richer than at 1000 K and 1 bar, and all else is at 0 K. With the Fermi level less than 0.45 eV below the conduction-band bottom its energy is below zero, so it would form until it had pushed the Fermi level back. No growth is in equilibrium with so unstable a crystal. ", "The supercell's shape and volume were held, and the strain around this Cd reaches its images, so the formation energies may be too high or too low.", "The size correction reaches 1.7 eV in the first supercell, so the energy at a charge of −3 is less sure. HSE06 often makes so wide a gap too narrow, by a few tenths of an eV or, in the widest, by over 2 eV, so levels may lie further from one edge or both than is given, and one just inside the true gap may be missed. The edges' error also passes into the formation energies of charged states, and of those with a shallow or localised carrier.", "The chemical potentials rest on energies at 0 K in r²SCAN, by our DFT code, of the elements, the host and any competing phases, each relaxed within its symmetry and searched for lower magnetic states in small cells. Those phases were picked from lists of known and predicted crystals by earlier calculations and learned potentials' estimates, so one may have been missed. Unmeasured cells that seem to be only the host with a little of the guest weren't counted."], "on HSE06": ["Our DFT code then relaxed the perfect cell and seven of the defect's structures in HSE06, on the same lattice. The perfect cell's atoms moved by up to 0.01 Å, which gained 0.01 eV, and the defect's structures were given the same moves beforehand. The valence-band top and the gap of 5.35 eV are HSE06's by our DFT code for the crystal's own cell, whose atoms were relaxed likewise, but on a k-mesh and with its symmetry kept. That hardly changed the gap.", "A charge of +1 isn't counted, since its last carriers may belong to the host, and stay near the defect only in so small a cell. But it may be a real state of the defect.", "At each structure's end our DFT code searched for a lower electronic state, with the net spin free. The atoms were held in that search, so it can miss a state that is lower only once they have moved. For the states that count it found none more than 0.03 eV lower.", "At a charge of +1 the defect was also relaxed from this hybrid's state at a charge of 0, with a further hole put on another N nearby, which gave the state that counts, whose gain on relaxing is from there. It takes the larger supercell's change at 0, whatever is said of its own charge.", "With r²SCAN, VASP also relaxed the states that are stable or nearly so in a larger supercell, of 128 atoms whose images lie 11.9 Å apart, and corrected them likewise. That changed their energies by +0.09 eV at 0 and +0.11 eV at −1. HSE06 wasn't run in that cell, and its energies at those charges are given the same changes. Any other charge takes the change of the nearest one that was repeated without a trapped carrier. Where its own hole is spread and not trapped, that state takes the change of the one without it.", "As the Fermi level rises through the gap, the defect's charge seems to go from +1 to 0, then −1. (+1/0) isn't settled, and came out 0.11 eV above the valence-band top and 5.23 eV below the conduction-band bottom. (0/−1) lies 0.92 eV above the valence-band top and 4.43 eV below the conduction-band bottom.", "Counting from the valence-band top, the study from r²SCAN's energies, in the same gap, has (0/−1) at 1.19 eV.", "At a charge of −1, it has 4 N at 2.15 to 2.26 Å, where Al had 4 N at 1.88 to 1.95 Å. At a charge of 0, with one unpaired electron and 68% of the atoms' spin on two N, it has 4 N at 2.15 to 2.22 Å, where Al had 4 N at 1.88 to 1.95 Å. At a charge of +1, with two unpaired electrons and 61% of the atoms' spin on three N, it has 4 N at 2.14 to 2.23 Å, where Al had 4 N at 1.88 to 1.95 Å.", "At a charge of −3 it can rearrange, but the best such structure that was found misses being stable by 0.66 eV where it comes nearest: it has 3 N at 2.25 to 2.52 Å, where Al had 4 N at 1.88 to 1.95 Å (of which 1 N is now 2.86 Å away), and one N atom has moved 1.1 Å away from the defect's site.", "The defect's own relaxation in HSE06 gained 0.89 eV at +1, 0.01 eV at 0, 0.01 eV at −1, 0.01 eV at −2 and 0.01 eV at −3.", "At a charge of 0 the defect can capture an electron from the conduction-band bottom, which frees 4.43 eV. The atoms then move, by 1.3 amu^½ Å in mass-weighted distance, and give 0.52 eV to phonons, so the emission peaks at 3.91 eV. Of that relaxation, 0.21 eV is the correction for the cell's size, mostly for the ions' polarisation beyond it. The motion and its forces are only those within the cell. By the forces that set off that motion, the phonons' mean energy is 75 meV, and so the Huang–Rhys factor is 6.8. That makes the band 0.46 eV wide at half its height in the cold, and 0.49 eV at 300 K. The two states' parabolas cross 7.4 eV up, which is the classical barrier to capture without light. Any error in HSE06's gap passes into these energies. Stiff modes rule the phonons' mean energy, so the Huang–Rhys factor is a lower bound. This hybrid's light, as it's calculated here, wasn't checked against measurement.", "HSE06 often makes so wide a gap too narrow, by a few tenths of an eV or, in the widest, by over 2 eV, so levels may lie further from one edge or both than is given, and one just inside the true gap may be missed.", "The search can miss holes that are trapped on separate anions, and the hybrid was given a further start for them only where its notes say so, on one choice of atoms. So a state with several holes may lie lower than any here, by some tenths of an eV or more, which would move or add levels on the valence band's side.", "A further hole began with its spin parallel to the others. "], "on DD-RSH-CAM": ["Our DFT code then relaxed the perfect cell and seven of the defect's structures in DD-RSH-CAM, on the same lattice. The perfect cell's atoms moved by up to 0.01 Å, which gained 0.01 eV, and the defect's structures were given the same moves beforehand. The valence-band top and the gap of 6.00 eV are DD-RSH-CAM's by our DFT code for the crystal's own cell, whose atoms were relaxed likewise, but on a k-mesh and with its symmetry kept. That hardly changed the gap. DD-RSH-CAM's share of exact exchange falls from 100% at short range to 22% at long range, which is the inverse of the crystal's electronic permittivity, and is half way between at 0.3 Å.", "A charge of +1 isn't counted, since its last carriers may belong to the host, and stay near the defect only in so small a cell. But it may be a real state of the defect.", "At each structure's end our DFT code searched for a lower electronic state, with the net spin free. The atoms were held in that search, so it can miss a state that is lower only once they have moved. For the states that count it found none more than 0.03 eV lower.", "At a charge of +1 the defect was also relaxed from this hybrid's state at a charge of 0, with a further hole put on another N nearby, which gave the state that counts, whose gain on relaxing is from there. It takes the larger supercell's change at 0, whatever is said of its own charge.", "With r²SCAN, VASP also relaxed the states that are stable or nearly so in a larger supercell, of 128 atoms whose images lie 11.9 Å apart, and corrected them likewise. That changed their energies by +0.09 eV at 0 and +0.11 eV at −1. DD-RSH-CAM wasn't run in that cell, and its energies at those charges are given the same changes. Any other charge takes the change of the nearest one that was repeated without a trapped carrier. Where its own hole is spread and not trapped, that state takes the change of the one without it.", "As the Fermi level rises through the gap, the defect's charge seems to go from +1 to 0, then −1. (+1/0) isn't settled, and came out 0.66 eV above the valence-band top and 5.35 eV below the conduction-band bottom. (0/−1) lies 1.41 eV above the valence-band top and 4.59 eV below the conduction-band bottom.", "Counting from the valence-band top, the study from r²SCAN's energies, in HSE06's gap of 5.3 eV, has (0/−1) at 1.19 eV. That puts (0/−1) 4.15 eV below HSE06's conduction-band bottom.", "At a charge of −1, it has 4 N at 2.16 to 2.27 Å, where Al had 4 N at 1.87 to 1.96 Å. At a charge of 0, with one unpaired electron and 74% of the atoms' spin on two N, it has 4 N at 2.16 to 2.23 Å, where Al had 4 N at 1.87 to 1.96 Å. At a charge of +1, with two unpaired electrons and 62% of the atoms' spin on two N, it has 4 N at 2.15 to 2.24 Å, where Al had 4 N at 1.87 to 1.96 Å.", "At a charge of −3 it can rearrange, but the best such structure that was found misses being stable by 0.51 eV where it comes nearest: it has 3 N at 2.26 to 2.52 Å, where Al had 4 N at 1.87 to 1.96 Å (of which 1 N is now 2.88 Å away), and one N atom has moved 1.1 Å away from the defect's site.", "The defect's own relaxation in DD-RSH-CAM gained 0.85 eV at +1, 0.01 eV at 0, 0.01 eV at −1, 0.01 eV at −2 and 0.02 eV at −3.", "At a charge of 0 the defect can capture an electron from the conduction-band bottom, which frees 4.59 eV. The atoms then move, by 1.4 amu^½ Å in mass-weighted distance, and give 0.57 eV to phonons, so the emission peaks at 4.02 eV. Of that relaxation, 0.22 eV is the correction for the cell's size, mostly for the ions' polarisation beyond it. The motion and its forces are only those within the cell. By the forces that set off that motion, the phonons' mean energy is 75 meV, and so the Huang–Rhys factor is 7.7. That makes the band 0.49 eV wide at half its height in the cold, and 0.52 eV at 300 K. The two states' parabolas cross 7.0 eV up, which is the classical barrier to capture without light. Any error in DD-RSH-CAM's gap passes into these energies. Stiff modes rule the phonons' mean energy, so the Huang–Rhys factor is a lower bound. This hybrid's light, as it's calculated here, wasn't checked against measurement.", "The search can miss holes that are trapped on separate anions, and the hybrid was given a further start for them only where its notes say so, on one choice of atoms. So a state with several holes may lie lower than any here, by some tenths of an eV or more, which would move or add levels on the valence band's side.", "A further hole began with its spin parallel to the others. "]}, "run_times": ["HSE06 single point, with a search for lower states, in our DFT code, 2 runs (64 atoms): 113 to 197 s each on 8 vCPUs (AMD EPYC, Intel Xeon).", "HSE06 relaxation, with a search for lower states, in our DFT code, 8 runs (64 atoms): 65 to 1,462 s each on 8 vCPUs (AMD EPYC, Intel Xeon).", "HSE06 band edges of the host in our DFT code (16 atoms): 15 s on 16 vCPUs (AMD EPYC).", "HSE06 relaxation of the host's own cell in our DFT code (16 atoms): 73 s on 8 vCPUs (Intel Xeon).", "HSE06 band edges of the host in our DFT code (16 atoms): 43 s on 8 vCPUs (AMD EPYC).", "DD-RSH-CAM single point, with a search for lower states, in our DFT code, 2 runs (64 atoms): 121 to 198 s each on 8 vCPUs (AMD EPYC).", "DD-RSH-CAM relaxation, with a search for lower states, in our DFT code, 8 runs (64 atoms): 95 to 1,673 s each on 8 vCPUs (AMD EPYC, Intel Xeon).", "DD-RSH-CAM band edges of the host in our DFT code (16 atoms): 23 s on 16 vCPUs (AMD EPYC).", "DD-RSH-CAM relaxation of the host's own cell in our DFT code (16 atoms): 127 s on 8 vCPUs (Intel Xeon).", "DD-RSH-CAM band edges of the host in our DFT code (16 atoms): 192 s on 8 vCPUs (Intel Xeon).", "HSE06 single point of a reference in our DFT code, 2 runs (1 to 2 atoms): 12 to 33 s each on 8 vCPUs (AMD EPYC).", "r²SCAN single point, with a search for lower states, in our DFT code, 3 runs (64 atoms): 20 to 103 s each on 8 vCPUs (AMD EPYC, Intel Xeon).", "r²SCAN single point of a reference in our DFT code, 2 runs (1 to 2 atoms): 3 to 4 s each on 8 vCPUs (AMD EPYC).", "G₀W₀ of the host in our DFT code (16 atoms): 19 s on 16 vCPUs (AMD EPYC).", "G₀W₀ of a doped supercell in our DFT code (64 atoms): 85 s on 16 vCPUs (Intel Xeon)."]}